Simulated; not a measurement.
{"formula": "C12H14CdCl2N2", "space_group": "P2_1/c", "property": "refractive index and optical absorption", "method": {"name": "r²SCAN+rVV10 by independent particles, moved to HSE06's gap, without excitons, local fields, phonons or spin–orbit coupling", "program": "dft", "known_error": "In our tests on 54 crystals with direct gaps over 1.2 eV, it missed the refractive index measured below the gap by 3% on average, while Abbe numbers were about a quarter too high, and absorption near the edge was often only half the measured."}, "notes": ["Local fields would lower the index and the absorption most for light polarised perpendicular to its chains.", "The onsets rest on HSE06's gap, which is too narrow in such halides, and leave out excitons, which lower a real edge and so take back part of that error. In our tests on five, that gap lay from 1.5 eV under the measured edge of absorption to 0.3 above it.", "Coordinates of k are in the reciprocal axes of the conventional cell.", "The remaining notes are on the crystal's structure and ground state.", "The gap in r²SCAN+rVV10 is typically 20 to 30% too narrow, by our tests."], "structure": {"cell": {"a": 3.79, "b": 14.585, "c": 11.398, "beta": 88.74}, "sites": [["N", "4e", 0.0087, 0.1563, 0.0525], ["H", "4e", 0.0717, 0.0891, 0.6403], ["H", "4e", 0.0143, 0.5721, 0.1119], ["H", "4e", 0.2279, 0.6979, 0.5989], ["H", "4e", 0.2499, 0.1254, 0.2069], ["H", "4e", 0.2982, 0.2095, 0.7697], ["H", "4e", 0.3609, 0.646, 0.1493], ["H", "4e", 0.4149, 0.5685, 0.031], ["Cd", "2a", 0, 0, 0], ["C", "4e", 0.0544, 0.1604, 0.614], ["C", "4e", 0.1107, 0.7219, 0.5185], ["C", "4e", 0.093, 0.685, 0.9925], ["C", "4e", 0.152, 0.1811, 0.1538], ["C", "4e", 0.1792, 0.228, 0.6876], ["C", "4e", 0.2284, 0.6145, 0.0757], ["Cl", "4e", 0.5104, 0.0339, 0.8419]], "relaxed_in": "r²SCAN+rVV10", "starting_structure": "a measured one from the Crystallography Open Database"}, "values": {"refractive_index_at_long_wavelengths": 1.76, "electronic_permittivity": 3.1, "refractive_index_at_589_nm": 1.8, "refractive_index_at_589_nm_by_polarisation": {"at 27° from a": 1.61, "along b": 1.87, "at 26° from c": 1.9}, "birefringence_at_long_wavelengths": 0.257, "birefringence_at_589_nm": 0.283, "abbe_number": 30, "onset_of_direct_absorption_at_1_per_μm_eV": 5.05, "onset_above_band_gap_eV": 0.32, "onset_of_direct_absorption_at_10_per_μm_eV": 5.24, "direct_absorption_at_589_nm_per_μm": 0, "efficiency_of_an_ideal_solar_cell_0.5_μm_thick_by_direct_absorption_percent": 0.0}, "ground_state": {"method": "r²SCAN+rVV10", "program": "dft", "energy_above_hull_meV_per_atom": 148, "magnetic_order": "none"}, "notes_on_the_results": {"notes": ["Every transition is moved up by 0.98 eV, which makes the least direct gap 5.00 eV, as in HSE06. The band gap in HSE06 is 4.73 eV, and without phonons nothing is absorbed between the two.", "The transition across r²SCAN+rVV10's least direct gap, at the zone-boundary point k = (0.5, 0, 0), is weak: its Kane energy 2|p|²/m is 0.22 eV, as a mean over polarisations. That is summed over the 2 transitions within about 0.03 eV of the lowest. The first transition at that point whose mean Kane energy is 1 eV or more lies 0.35 eV higher.", "The polarisations' onsets lie close together: their spread, from where one reaches 1 per μm to where all do, is 0.07 eV.", "Up to 12 eV, the mean ε₂, smoothed by 0.1 eV, has peaks of 2.7 at 5.7 eV, 6.3 at 6.4 eV, 2.4 at 7.1 eV and 2.2 at 8.9 eV.", "The remaining notes are on the crystal's structure and ground state.", "Its volume ends 6% smaller than in the measured structure from which it began. The calculation leaves out thermal and zero-point expansion."]}, "run_times": {"this_property": ["HSE06 single point with band energies (62 atoms, 10 k-points, bands at 6 k-points): 32 s on 16 vCPUs (AMD EPYC).", "r²SCAN+rVV10 single point with independent-particle optics (62 atoms, 24 k-points, 257 bands, k·p interpolation between the k-points): 58 s on 16 vCPUs (AMD EPYC).", "r²SCAN+rVV10 single point with independent-particle optics (62 atoms, 24 k-points, 1 k-point for the optics, 94 empty bands): 31 s on 16 vCPUs (AMD EPYC).", "Together these used 32 vCPU-minutes."]}}